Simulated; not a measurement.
{"formula": "TiCoSn", "space_group": "Pnma", "property": "magnetic ground state among collinear orders", "method": {"name": "r²SCAN", "program": "dft", "known_error": "On metals of V to Ni other than oxides and halides in our tests, it told rightly whether a magnet has a net moment or is an antiferromagnet in 82 of 96, made strong magnets' net moments 14% too large on average, and gave moments to 13 of 22 that have no magnetic order. Its competing phases and elements may have used any of our builds. Put on one zero, their energies agreed within 0.13 meV per atom in nine of ten, but about one magnetic run in fifty ended in another state."}, "notes": ["The moments are spins alone, and a site's is that within a sphere whose radius is about 0.4 of its atom's shortest bond.", "The values with spin–orbit coupling rest on a further run, with no atom moved and the spins started along c. All the others leave it out.", "r²SCAN puts the magnetic metals Cr, Fe and Co too low in energy beside many of their compounds, so one that has been made can seem unstable, most of all where that element is among its competing phases.", "Plain r²SCAN's moments in the antiferromagnetic metals that we tested were about right where the measured ones are large, but 1 to 2 μB too high where those are about 2 μB or less. Plain r²SCAN also gives moments, small or large, to many metals that have no magnetic order."], "caution": "Some of these results are doubtful; see the notes after them.", "structure": {"cell": {"a": 6.384, "b": 4.248, "c": 7.348}, "sites": [["Ti", "4c", 0.0001, 0.25, 0.2499], ["Co", "4c", 0.1372, 0.25, 0.5721], ["Sn", "4c", 0.233, 0.25, 0.9121]], "relaxed_in": "r²SCAN", "starting_structure": "a guess, made by putting other elements into a known structure and scaling its cell"}, "values": {"magnetic_order": "antiferromagnetic", "kind_of_order_is_decided_in_this_method": true, "net_moment_μB_per_formula_unit": 0.0, "site_moments_μB": {"Ti": [0.06, -0.06], "Co": [1.37, -1.37]}, "with_spin_orbit": {"sizes_of_spin_moments_μB": {"Co": 1.36}}, "without_it_on_the_same_k_points": {"sizes_of_spin_moments_μB": {"Co": 1.37}}, "list_of_orders": [{"order": "the ground state's order (spins opposed in none of the Co–Co pairs at 2.97 Å, all at 4.14 Å and all at 5.64 Å)", "energy_meV_per_magnetic_atom": -15.4}, {"order": "parallel spins", "energy_meV_per_magnetic_atom": 0}, {"order": "spins opposed in half of the Co–Co pairs at 2.97 Å, none at 4.14 Å and none at 5.64 Å", "energy_meV_per_magnetic_atom": 10.1}, {"order": "spins opposed in none of the Co–Co pairs at 2.97 Å, half at 4.14 Å and half at 5.64 Å", "energy_meV_per_magnetic_atom": 14.2}, {"order": "spins opposed in all of the Co–Co pairs at 2.97 Å, all at 4.14 Å and all at 5.64 Å", "energy_meV_per_magnetic_atom": 56}]}, "measured": ["Measured on CoTiSn (C1_b half-Heusler, F-43m): saturation moment per atom 0.119 μB."], "ground_state": {"method": "r²SCAN", "program": "dft", "energy_above_hull_meV_per_atom": 122}, "notes_on_the_results": {"notes": ["By their coarse meshes of k-points, the list's energies can be several meV off.", "The crystal's relaxation moved far from the starting structure.", "Another structure of this formula, one from the Materials Project in space group F-43m, lies 33 meV per atom below the crystal.", "Spins are parallel out to 2.95 Å, and opposed in all of the Co–Co pairs at 4.13 Å and in none at 4.25 Å. The spins form (100) layers 1.4 to 1.8 Å apart, two up and two down.", "This is the lowest state found from 15 collinear starts. The list's distances and energies, per Co, are from rougher runs with fewer k-points, on the structure relaxed from parallel spins. With the two compared states relaxed and with the full k-points, this state lies 20 meV per Co below parallel spins. The list leaves out further states, from +15.4 up."]}}